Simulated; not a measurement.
{"material": "amorphous Nb₁₉Ti₁₂Ta₆Te₆₃ oxide", "nominal_atomic_percent": {"Nb": 6.08, "O": 68.0, "Ta": 1.92, "Te": 20.16, "Ti": 3.84}, "how_its_cells_were_made": "The learned potential PET-MAD-S 1.6 cooled 6 melts of about 100 atoms (starting temperature 2800 to 3000 K) at 62 to 65 K/ps, with its pressure corrected to DFT's, to 45% of their starting temperature, and then to 300 K in a few ps. VASP, in r²SCAN+rVV10 without spin, then relaxed each glass's atoms and volume at 0 K. Springs kept the hot anions from pairing. So fast a quench leaves more disorder than a real glass has, and the composition may really crystallise or unmix.", "cell": "Number 1 of 6. One cell's values scatter about the glass's.", "atoms_in_the_cell": {"Nb": 6, "O": 68, "Ta": 2, "Te": 20, "Ti": 4}, "structure": {"method": "A learned potential's quench, last relaxed in r²SCAN+rVV10 by our DFT code.", "cubic_cell_side_angstrom": 11.368, "positions_angstrom": {"Nb": [[5.78, 2.94, 1.47], [11.05, 11.11, 5.61], [6.67, 3.6, 9.01], [6.73, 11.09, 11.2], [6.89, 7.26, 5.22], [10.94, 4.73, 10.86]], "O": [[7.39, 7.01, 1.65], [3.75, 2.88, 0.8], [8.48, 0.65, 11.37], [11.33, 10.19, 9.67], [7.88, 0.59, 3.29], [7.56, 3.0, 2.08], [6.55, 0.34, 9.52], [9.91, 3.02, 11.19], [1.27, 7.83, 5.57], [10.17, 7.26, 6.85], [1.32, 10.63, 4.79], [6.37, 5.94, 3.92], [5.56, 4.94, 1.4], [11.26, 0.27, 0.48], [8.35, 7.67, 8.91], [7.85, 5.03, 9.13], [4.4, 9.49, 2.16], [5.53, 10.21, 7.48], [7.13, 10.07, 1.68], [2.96, 6.16, 7.73], [6.14, 3.3, 10.76], [8.56, 3.1, 4.51], [8.66, 7.16, 4.45], [1.87, 5.66, 2.73], [7.54, 9.06, 6.01], [8.29, 2.39, 9.01], [7.4, 9.3, 10.65], [5.84, 1.1, 0.96], [9.62, 10.84, 6.92], [9.96, 10.15, 2.08], [3.03, 9.13, 7.61], [5.23, 7.72, 0.34], [1.91, 2.86, 3.14], [2.7, 7.55, 0.88], [7.06, 3.37, 6.91], [3.74, 9.38, 4.85], [7.23, 0.48, 6.7], [4.85, 10.23, 10.79], [10.76, 4.2, 2.75], [10.41, 5.52, 9.22], [10.14, 7.22, 2.28], [2.28, 0.85, 10.6], [10.37, 9.29, 4.88], [4.65, 1.0, 5.68], [5.33, 5.05, 8.48], [1.11, 3.5, 0.2], [0.53, 6.05, 0.48], [3.81, 0.26, 8.54], [10.23, 0.77, 4.32], [0.25, 8.59, 0.3], [2.78, 9.24, 10.05], [0.87, 10.14, 7.16], [5.07, 6.93, 6.21], [0.87, 7.47, 8.75], [9.59, 4.52, 6.75], [9.35, 5.44, 0.4], [7.51, 6.25, 6.71], [1.77, 3.73, 7.1], [6.06, 8.54, 3.91], [11.14, 2.8, 8.84], [3.14, 3.14, 9.6], [3.44, 0.51, 3.27], [1.38, 4.98, 9.63], [5.01, 2.76, 3.27], [5.45, 8.11, 9.07], [0.28, 1.49, 6.41], [5.21, 2.29, 8.36], [2.24, 10.28, 1.12]], "Ta": [[8.92, 6.18, 7.97], [1.33, 9.22, 8.82]], "Te": [[1.25, 2.11, 7.91], [8.91, 5.83, 2.22], [1.09, 5.66, 7.91], [1.0, 7.39, 1.74], [1.71, 0.67, 1.03], [4.14, 1.48, 10.0], [10.62, 7.45, 5.02], [0.95, 4.37, 3.75], [10.35, 9.93, 0.05], [3.57, 2.05, 4.29], [4.43, 5.32, 6.86], [9.65, 1.58, 10.04], [2.8, 4.24, 11.18], [9.09, 2.04, 3.0], [7.88, 10.19, 7.45], [4.99, 10.2, 3.76], [8.8, 2.86, 6.47], [6.73, 7.56, 10.36], [8.35, 10.06, 3.05], [5.55, 6.65, 2.22]], "Ti": [[3.67, 9.12, 0.5], [4.4, 9.62, 8.83], [5.45, 0.72, 7.26], [2.17, 9.34, 5.84]]}}, "density": {"method": "The volume that VASP's r²SCAN+rVV10 gave after the learned potential's quench.", "known_error": "It was 4% from the measured density (root mean square) in 45 oxide glasses and dense films.", "g_per_cm3": 5.37}, "thermal_conductivity": {"method": "Calculated by the harmonic theory of Allen and Feldman, in r²SCAN+rVV10 without spin, by our plane-wave PAW DFT code. That relaxed the cell's atoms again at its volume, to 0.003 eV/Å, and found its force constants by perturbation theory, at 500 eV and Γ. They were interpolated to 4×4×4 wavevectors, with the long-ranged forces of the Born charges. A mode's diffusivity sums its couplings to the others by the heat flux, and we gave that sum's delta function a Gaussian's standard deviation of 1 meV, which is four spacings of the lower half of the modes. The modes have Bose–Einstein statistics, and the structure is frozen at every temperature. Anharmonicity, the long free paths of sound waves, any electrons' heat and a film's interfaces are left out.", "known_error": "It usually reads low, and it failed its check on films. For about 55 bulk oxide glasses at room temperature, it gave a median 0.8 of the measured value, and 0.65 to 1.1 for eight in ten. About a quarter of those were measured as diffusivities, which we multiplied by our own heat capacities. For 19 oxide and nitride films the median was 0.8 too, but that range was 0.5 to 1.6, and it predicted the changes between one laboratory's films no better than assuming none. In–Zn and In–Ga–Zn oxides read 0.45 to 0.75, and no oxide of Hf or Zr could be checked. Other temperatures are nearly unchecked, and the cold values can be much lower still, as Si₃N₄'s was at 100 K.", "at_300_k_w_per_m_k": 0.637, "along_x_y_and_z_at_300_k_w_per_m_k": [0.668, 0.607, 0.636], "by_temperature_w_per_m_k": {"100 K": 0.348, "150 K": 0.461, "200 K": 0.54, "250 K": 0.596, "300 K": 0.637, "400 K": 0.69, "500 K": 0.72, "600 K": 0.738}}, "dielectric_response": {"method": "Perturbation theory in r²SCAN+rVV10 by our DFT code, on a shifted 2×2×2 mesh, with the ions' part from the harmonic modes at Γ. One soft mode can dominate that part in a cell.", "known_error": "These weren't themselves checked against measurements. In 356 oxide cells both constants were a median 2% above those of a method in VASP, whose static constant erred by about 25% against measured oxides. That one was 1.6 to 1.8 times too high for five of nine films with much La or Zr, and only 0.4 to 0.6 of the four highest measured constants, those of Nb₂O₅, SrTa₂O₆, LaLuO₃ and a bismuth borate.", "electronic_dielectric_constant": 4.8, "static_dielectric_constant": 31.5, "mean_born_charges_e": {"Nb": 7.02, "O": -2.46, "Ta": 6.63, "Te": 4.56, "Ti": 5.26}}, "run_times": ["r²SCAN+rVV10 relaxation, perturbation theory with a field and Allen–Feldman sums in our DFT code (100 atoms): 675 s on 16 vCPUs (AMD EPYC)."]}